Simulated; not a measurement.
{"formula": "V2O2(AsO4)", "space_group": "P2_12_12_1", "property": "band gap and magnetic moments under pressure", "method": {"name": "r²SCAN+U (U = 1 eV on V), from cells of slightly less and more volume with the shape and atoms relaxed, at 0 K", "program": "dft", "known_error": "In our tests of r²SCAN on nine mostly stiff crystals without moments, the gap's dE/d ln V was on average 1.0 eV from the measured one and its dE/dP 7 meV per GPa, though a soft crystal's error per GPa can be many times that, and those tests say nothing of a magnet's slopes."}, "notes": ["The remaining notes are on the crystal's structure and ground state.", "In our tests on oxides, the gap in r²SCAN with a U missed measured ones by 0.5 eV on average, and was about as often too wide as too narrow.", "r²SCAN+U can choose the wrong magnetic order, or give one to a crystal that really has none."], "caution": "The crystal's structure or ground state is in some doubt; see the notes after the results.", "values": {"gap_slope_with_pressure_meV_per_GPa": -10.9, "gap_slope_with_log_volume_eV": 1.36, "least_direct_gap_slope_with_log_volume_eV": 1.06, "log_moment_slope_with_log_volume": 0.11, "hydrostatic_bulk_modulus_GPa": 125}, "structure": {"cell": {"a": 4.758, "b": 8.849, "c": 9.468}, "sites": [["V", "4a", 0.1021, 0.1668, 0.3929], ["V", "4a", 0.1156, 0.5079, 0.4044], ["As", "4a", 0.1118, 0.1593, 0.8085], ["O", "4a", 0.0828, 0.1557, 0.9838], ["O", "4a", 0.0868, 0.8376, 0.0177], ["O", "4a", 0.1052, 0.5147, 0.0064], ["O", "4a", 0.2071, 0.6626, 0.7727], ["O", "4a", 0.214, 0.6779, 0.2646], ["O", "4a", 0.2158, 0.9989, 0.2519]], "relaxed_in": "r²SCAN+U (U = 1 eV on V)", "starting_structure": "a calculated one from the Materials Project"}, "ground_state": {"method": "r²SCAN+U", "program": "dft", "energy_above_hull_meV_per_atom": 0, "band_gap_eV": 0.88, "magnetic_order": "ferromagnetic", "kind_of_order_is_decided_in_this_method": false}, "notes_on_the_results": {"notes": ["With 2% less and more volume (steps of 0.02 in ln V), and the shape and atoms relaxed, in the same magnetic order, the pressure changes by +2.59 and −2.40 GPa, which is a bulk modulus of 125 GPa. Each 1% of volume changes a by 0.29%, b by 0.31% and c by 0.40%.", "The r²SCAN+U gap changes by −28 meV when squeezed and by +27 meV when stretched, so dE/d ln V is 1.36 eV and dE/dP is −10.9 meV per GPa.", "The least direct gap changes by −21 meV when squeezed and by +21 meV when stretched, so its dE/d ln V is 1.06 eV and its dE/dP is −8.5 meV per GPa.", "The integral of the spin density's size, which is 0.40 μB per atom, changes by −0.23% when squeezed and by +0.23% when stretched, so d ln m/d ln V is 0.11. The net moment doesn't change.", "The remaining notes are on the crystal's structure and ground state.", "The magnetic order is undecided, since the lowest states are too close to rank with confidence."]}, "run_times": {"this_property": ["r²SCAN+U relaxation in a fixed cell, 6 runs (36 atoms, 108 k-points, spin-polarised): from 1.7 min (2 steps) to 3.9 min (6 steps) on 16 vCPUs (AMD EPYC), summing to 18 min.", "r²SCAN+U single point with band energies, 3 runs (36 atoms, 108 k-points, spin-polarised): from 88 s to 1.8 min (both of those: bands at 55 k-points) on 16 vCPUs (AMD EPYC), summing to 4.8 min.", "Together these used 5.9 vCPU-hours."]}}